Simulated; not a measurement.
{"formula": "Am(BF4)2", "space_group": "C2/m", "property": "relaxed structure and formation energy", "method": {"name": "r²SCAN", "program": "dft", "known_error": "On compounds of Pa to Cm in our tests, with or without rVV10, it missed over 50 measured formation enthalpies by 0.07 to 0.08 eV per atom and 147 volumes by 2.2% on average."}, "notes": ["DFT took every step of the relaxation. No distortion of lower symmetry was looked for, except any that an order of spins or orbitals brings, so the crystal may be unstable against one.", "The values with spin–orbit coupling rest on a further run, with no atom moved and the spins started along c. All the others leave it out. With Pa to Cm we haven't tested the coupling's effect on the formation energy against measurement, and it can differ much between functionals and between programs.", "The hull is built from a list of measured and predicted phases of these elements, in the same method. Most of those were relaxed by a learned potential and then loosely by DFT, which in a few left the potential's cell as it was.", "In our tests the cohesive energies of Th to Cm missed by up to 1 eV per atom.", "The density takes Am's mass number as 243.", "A label such as F1 counts that element's sites, in the structure's order.", "Our list of phases has no other structure of this formula, so none was compared.", "Nearly all the compounds of Am from which the hull is built are copies of like elements' compounds, so a missing competing phase is likelier than usual.", "A partly filled 5f shell has several states in r²SCAN, and a calculation can end in one that is up to 0.1 eV per atom above the lowest, with another gap and another ranking of the magnetic orders. In our tests against measurement, r²SCAN bound trivalent americium too weakly, by about 0.8 eV for each Am atom, and tetravalent by 0.4. So it can make americium divalent where it really isn't.", "The moments on americium are the spins alone, without the orbital moment. In trivalent americium, the usual kind, the orbital moment cancels the spin, so americium may really have no moment.", "Americium has no stable isotope, so this crystal is radioactive.", "With spin–orbit coupling a gap in r²SCAN is usually too narrow, so it needn't be nearer the real one than the gap without.", "r²SCAN can choose the wrong magnetic order, or give one to a crystal that really has none."], "caution": "Some of these results are doubtful; see the notes after them.", "values": {"formation_energy_eV_per_atom": -3.331, "energy_above_hull_meV_per_atom": 0, "cohesive_energy_eV_per_atom": 5.3, "band_gap_eV": 1.65, "gap_is_direct": false, "least_direct_gap_eV": 1.69, "density_g_per_cm3": 5.33, "volume_Å3_per_atom": 11.79, "magnetic_order": "ferromagnetic", "kind_of_order_is_decided_in_this_method": false, "net_moment_μB_per_formula_unit": 7.0, "formation_energy_with_spin_orbit_eV_per_atom": -3.301, "band_gap_with_spin_orbit_eV": 0.89, "dimensions_of_bonding": 3, "is_polar": false, "nearest_neighbours_Å": {"B–F": 1.39, "Am–F": 2.58}, "neighbours": {"Am": "10 F (2 at 2.58, 4 at 2.64 and 4 at 2.82 Å) [4 more F at 3.35 Å]", "B": "4 F (1 at 1.39, 2 at 1.40 and 1 at 1.42 Å)", "F1": "1 B at 1.39 Å and 1 Am at 2.58 Å", "F2": "1 B at 1.42 Å and 2 Am at 2.82 Å", "F3": "1 B at 1.40 Å and 1 Am at 2.64 Å"}, "lowest_mixture_of_other_formulas": [{"formula": "Am(BF4)3", "space_group": "P6_3/m", "share_of_atoms": 0.808, "formation_energy_eV_per_atom": -3.303, "structure_is_by_analogy": true}, {"formula": "AmF3", "space_group": "P6_3cm", "share_of_atoms": 0.162, "formation_energy_eV_per_atom": -4.032, "structure_is_by_analogy": true}, {"formula": "B", "share_of_atoms": 0.03}], "energy_above_that_mixture_meV_per_atom": -11}, "structure": {"cell": {"a": 12.157, "b": 4.922, "c": 4.672, "beta": 111.87}, "sites": [["Am", "2a", 0, 0, 0], ["B", "4i", 0.3474, 0, 0.4011], ["F", "4i", 0.225, 0, 0.3172], ["F", "4i", 0.4031, 0, 0.7274], ["F", "8j", 0.1165, 0.2668, 0.7106]], "relaxed_in": "r²SCAN", "before_relaxation": {"source": "a guess, made by putting other elements into another crystal's structure, with its cell estimated from like compounds, by learned potentials and a fit to DFT's volumes", "space_group": "C2/m", "cell": {"a": 12.048, "b": 4.918, "c": 4.696, "beta": 111.81}, "sites": [["Am", "2a", 0, 0, 0], ["B", "4i", 0.3469, 0, 0.3939], ["F", "4i", 0.2217, 0, 0.3122], ["F", "4i", 0.4042, 0, 0.7229], ["F", "8j", 0.1166, 0.2642, 0.7206]]}}, "notes_on_the_results": {"notes": ["The lowest orders that were compared lie within 1 meV per magnetic atom of each other, so in this method the crystal would order only below about 10 K, if at all, unless other pairs of spins couple more strongly.", "Through its 10 F, Am shares edges with 2 Am, and corners with 10 B. Through its 4 F, B shares corners with 5 Am.", "The formation energy is relative to distorted double hcp Am (antiferromagnetic in r²SCAN, unlike the real metal), α-rhombohedral B and F₂ molecules.", "The relaxed crystal is itself among the listed phases, one built by analogy with a form of BaB₂F₈.", "The magnetic order is undecided, since the lowest states are too close to rank with confidence.", "The gap depends on the order: in r²SCAN and on the same k-points, another state, with opposed spins and no net moment, has a gap that is 0.19 eV wider.", "The band gap is indirect, from the zone-boundary point k = (0.5, 0.5, 0) to Γ. Both edges of the gap belong to the majority spin. The least direct gap within one spin lies at Γ. r²SCAN puts the filled 5f levels of americium too high and the empty ones too low, so the real gap may be much wider than r²SCAN's, as it was by 1.5 to 2 eV in our tests of three dioxides. Here k is in the reciprocal axes of the conventional cell."]}, "run_times": {"relaxation_and_ground_state": ["r²SCAN single point, 9 runs (spin-polarised): from 17 s to 35 s (both of those: 22 atoms, 30 k-points, light settings) on 4 vCPUs (Intel Xeon), summing to 3.3 min.", "r²SCAN single point, 5 runs (spin-polarised): from 5 s (22 atoms, 30 k-points, light settings) to 18 s (11 atoms, 300 k-points) on 16 vCPUs, summing to 69 s.", "r²SCAN relaxation (11 atoms, 75 k-points, spin-polarised, 11 steps): 44 s on 16 vCPUs (Intel Xeon).", "r²SCAN single point with band energies, 2 runs (11 atoms, 300 k-points, spin-polarised): 11 s (bands at 40 k-points) and 19 s (bands at 137 k-points) on 16 vCPUs.", "r²SCAN single point with band energies (11 atoms, 48 k-points, bands at 16 k-points, spin-polarised): 36 s on 4 vCPUs (Intel Xeon).", "r²SCAN+SOC single point with band energies, 2 runs (11 atoms, 48 k-points): 17 s (bands at 16 k-points) and 2.1 min (with a search for the band edges over many further k-points) on 16 vCPUs.", "Together these used 92 vCPU-minutes."]}}